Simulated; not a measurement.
{"formula": "Sc2H2BrCl3", "space_group": "P3m1", "property": "spin–orbit splittings at the band edges", "method": {"name": "r²SCAN with spin–orbit coupling", "program": "dft", "known_error": "In our tests on 11 semiconductors with no atom heavier than tellurium, r²SCAN's split-off energies were typically 5% under the measured ones (in Carrier and Wei, arXiv:cond-mat/0403409), while its gaps are usually too narrow, and its spin splittings have had only one test against measurement (Sakano et al., arXiv:1205.3005)."}, "notes": ["The bands, and so the gap, were made self-consistent with spin–orbit coupling, with no atom moved.", "Coordinates of k are in the reciprocal axes of the conventional cell.", "The remaining notes are on the crystal's structure and ground state.", "The gap of a halide in r²SCAN+rVV10 is typically 25 to 35% too narrow, by our tests."], "structure": {"cell": {"a": 3.497, "c": 13.119}, "sites": [["Sc", "1a", 0, 0, 0], ["Sc", "1a", 0, 0, 0.4879], ["H", "1b", "1/3", "2/3", 0.4881], ["H", "1c", "2/3", "1/3", 0.9976], ["Br", "1b", "1/3", "2/3", 0.8576], ["Cl", "1b", "1/3", "2/3", 0.1279], ["Cl", "1c", "2/3", "1/3", 0.3595], ["Cl", "1c", "2/3", "1/3", 0.6168]], "relaxed_in": "r²SCAN+rVV10", "starting_structure": "a calculated one from the Open Quantum Materials Database"}, "values": {"r²SCAN_gap_without_the_coupling_eV": 3.16, "r²SCAN_gap_with_the_coupling_eV": 3.11, "valence_top_at": "near k = (0.06, 0, 0)", "conduction_bottom_at": "Γ", "valence_spin_splitting_meV": 66, "conduction_spin_splitting_meV": 0, "conduction_spin_splitting_coefficient_α_eV_Å": "under 0.05"}, "ground_state": {"method": "r²SCAN+rVV10", "program": "dft", "energy_above_hull_meV_per_atom": 3, "magnetic_order": "none"}, "notes_on_the_results": {"notes": ["Without the coupling, neither edge is a threefold level that lies clear of the other bands, so no split-off energy is given.", "Spins at the valence edge: the band's two branches lie 66 meV apart. The edge lies 0.115 Å⁻¹ from Γ, where time reversal makes them meet, and 40 meV higher than the band there. The mean of the two branches is higher at the edge too, and without the coupling the edge already lies 0.08 Å⁻¹ from Γ. So it has been moved by something besides the splitting, and no linear coefficient describes it. Close to Γ the band's branches part by 2αk, with α of 0.39 eV Å across [0 0 1] and next to nothing along it, which doesn't count as the edge's.", "Spins at the conduction edge: the band's two branches lie within 1 meV of each other. Near Γ they have no splitting that is linear in k, or one with a coefficient under 0.05 eV Å."]}, "run_times": {"this_property": ["r²SCAN single point, 2 runs (8 atoms): 8 s (98 k-points) and 13 s (324 k-points) on 4 vCPUs (Intel Xeon).", "r²SCAN single point with band energies, 3 runs (8 atoms, 98 k-points): from 7 s (bands at 4 k-points) to 16 s (bands at 60 k-points) on 4 vCPUs (Intel Xeon), summing to 32 s.", "r²SCAN+SOC single point with band energies (8 atoms, 98 k-points, with a search for the band edges over many further k-points): 16 s on 16 vCPUs (Intel Xeon).", "Together these used 7.8 vCPU-minutes."]}}